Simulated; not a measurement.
{"formula": "Sr2MgCu2Zn", "space_group": "Ibam", "property": "optical response and colour of a metal", "method": {"name": "r²SCAN", "program": "dft", "known_error": "In our tests on 21 metals, its reflectance near 633 nm missed the measured one by 4 percentage points in the median, but by 19 to 28 in copper, TiN and AuAl₂, and in an earlier test by 38 in VN."}, "notes": ["The spectrum is that of independent particles, without local fields or spin–orbit coupling. The free electrons' damping isn't calculated, but taken as 0.1 eV. The transitions between bands are smeared by 0.1 eV, and their lifetimes, which would smooth peaks and dips, are left out.", "A reflectance is a flat surface's at normal incidence, and the colour is that of its mirror reflection in daylight. They and ε are means over polarisations. The film is free-standing and has that mean ε, and the sunlight is AM1.5G. The sphere is far smaller than the wavelength, and a value for a range is a mean over photon energy. The dip is the lowest clear local minimum from 390 to 750 nm, and its place is only rough.", "r²SCAN puts the filled d bands of Cu too high, so any transitions from them begin too low, in a true metal by some tenths of an eV.", "The lowest plasmon is taken as the first energy at which ε₁ rises through zero with an ε₂ under 2, or under 5 if that zero is sharp. The strongest peak of energy loss can lie far higher. Over 8 eV ε₁ often grazes zero, so the plasmon can be many eV wide, and another zero could have counted. Its energy hasn't been tested against measurement."], "structure": {"cell": {"a": 6.085, "b": 15.349, "c": 6.377}, "sites": [["Sr", "8j", 0.2455, 0.3336, 0], ["Mg", "4a", 0, 0, 0.25], ["Cu", "8j", 0.2327, 0.5929, 0], ["Zn", "4b", 0.5, 0, 0.25]], "relaxed_in": "r²SCAN", "starting_structure": "a calculated one from the Alexandria database"}, "values": {"unscreened_plasma_energy_of_free_electrons_eV": 4.24, "least_unscreened_plasma_energy_over_polarisations_eV": 2.77, "polarisation_of_plasmon_and_onset": "along c", "lowest_plasmon_eV": 10.3, "interband_onset_eV": null, "reflectance_percent": {"450 nm": 60, "550 nm": 75, "633 nm": 72, "650 nm": 71}, "permittivity_at_633_nm": {"ε1": -12, "ε2": 15}, "dip_in_reflectance": {"wavelength_nm": 690, "reflectance_percent": 70}, "interband_ε2": {"0.5 eV": 74, "0.75 eV": 33, "1 eV": 28, "1.25 eV": 22, "1.5 eV": 20, "2 eV": 14, "3 eV": 5.5, "5 eV": 2.4}, "plasmonic_quality_−ε1/ε2_at_633_nm": 0.8, "colour_CIELAB": {"L*": 89, "a*": -6, "b*": 10, "C*": 12}, "sunlight_absorbed_by_an_opaque_piece_percent": 28, "daylight_through_a_10_nm_film_percent": 36, "width_of_hyperbolic_range_eV": 0.0, "absorption_of_a_small_sphere_in_water_um2_per_um3": {"400 to 700 nm": 33, "700 to 1350 nm": 4.4}, "mean_interband_ε2_from_800_to_2500_nm": 31}, "ground_state": {"method": "r²SCAN", "program": "dft", "energy_above_hull_meV_per_atom": 76, "magnetic_order": "none"}, "notes_on_the_results": {"notes": ["The free electrons' plasma energy is 4.24 eV (4.5 along a, 2.8 along b and 5.2 along c). The plasmon is given for light polarised along c, where the crystal conducts best. With the transitions between bands, the lowest plasmon lies at 10.30 eV, where that polarisation's ε₁ rises through zero and ε₂, with the free electrons' part, is 0.65.", "Up to 8 eV, the mean ε₂ of the transitions between bands has a local peak of 5.5 at 3.0 eV. For light polarised along c, the ε₂ of the transitions between bands is already over 1 at 0.3 eV, the lowest energy that is looked at, so no onset is given. A clear window, in which it stays under 1 just above the plasmon, is looked for only where the plasmon lies under 5 eV.", "At 633 nm, by axis, ε is −13 + 12i along a, −9.4 + 25i along b and −13 + 7.1i along c. Depending on the polarisation, it reflects 72% along a, 65% along b and 78% along c, a contrast of 13 points.", "Between 0.5 and 5 eV, a small sphere of it in water absorbs with its most prominent peak at 4.49 eV, where its cross-section for each volume is 138 μm² per μm³ and ε is −2.1 + 2.3i for the polarisation that absorbs most. The sphere's plasmon needs ε₁ near −3.5 and a small ε₂.", "From 0.72 eV to 1.04 eV, ε₁ is negative for one polarisation and positive for another, and that is the widest of several such stretches. But to count as hyperbolic it has to be larger in size than ε₂ in both, and no such range is 0.05 eV wide. Within that stretch it comes nearest at 0.84 eV, where ε is −53 + 34i along a, 5.6 + 37i along b and −50 + 29i along c."]}, "run_times": {"this_property": ["r²SCAN single point with independent-particle optics (12 atoms, 200 k-points, 100-point k-mesh for the optics, 185 bands, k·p interpolation between the k-points): 1.8 min on 4 vCPUs (AMD EPYC)."]}}